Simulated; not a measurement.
{"formula": "CaTiSiO5", "space_group": "C2/c", "property": "the elastic constants, and the bulk, shear and Young's moduli", "method": {"name": "small strains, starting from the crystal as relaxed in BEEF-vdW", "program": "VASP 6.6.1", "run_in": "BEEF-vdW", "as_run": ["VASP strained the relaxed crystal, in BEEF-vdW."], "by_quantity": ["bulk modulus: BEEF-vdW, Hill's mean"], "in_general": "The cell is strained slightly along each independent direction, its atoms are relaxed, and the elastic constants are read from the stresses, in the ground state's own method and magnetic order. The moduli are Hill's means for a dense polycrystal at 0 K. They say how a perfect crystal gives at first, and nothing of when it yields or breaks. Our DFT code, VASP or ABINIT gives the forces and stresses, and our own scripts fit the constants to them. Outside our DFT code they also relax the atoms, and they correct VASP's stress for its cutoff."}, "notes": ["VASP strained the relaxed crystal, in BEEF-vdW."], "structure": {"cell": {"a": 6.665, "b": 8.785, "c": 7.121, "beta": 114.02}, "sites": [["Ca", "4e", 0, 0.3285, 0.25], ["Ti", "4a", 0, 0, 0], ["Si", "4e", 0, 0.6803, 0.25], ["O", "4e", 0, 0.0689, 0.25], ["O", "8f", 0.0993, 0.2136, 0.6164], ["O", "8f", 0.1855, 0.4362, 0.9081]], "relaxed_in": "BEEF-vdW", "starting_structure": "a calculated one from the Materials Project"}, "values": {"bulk_modulus_in_GPa": 120, "shear_modulus_in_GPa": 71, "Young's_modulus_in_GPa": 178}, "notes_on_the_results": {"notes": ["Elastic constants in GPa (atoms relaxed under strains of about 1%, x along a and y in the plane of a and b): C₁₁ = 176, C₁₂ = 71.2, C₁₃ = 57.7, C₂₂ = 294, C₂₃ = 80.1, C₃₃ = 235, C₄₄ = 53.0, C₅₅ = 96.3, C₆₆ = 68.7, C₁₅ = 37.2, C₂₅ = 7.1, C₃₅ = −16.9, C₄₆ = 20.1.", "A polycrystal, by Hill's mean: bulk modulus 120 GPa, shear modulus 71.0 GPa, Young's modulus 178 GPa, Poisson's ratio 0.25."]}, "run_times": {"this_calculation": ["The learned potential PET-OMat, finite-difference Hessian to precondition DFT's relaxation, 9 runs (16 atoms): 9 to 14 s each on 4 vCPUs (AMD EPYC), summing to 1.9 min.", "VASP, BEEF-vdW relaxation in a fixed cell for the elastic constants, 9 runs (16 atoms, 96 k-points): from 1.7 min (2 steps) to 8.4 min (4 steps) on 32 vCPUs, summing to 38 min.", "Together these used 20 vCPU-hours."]}}